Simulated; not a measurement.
{"material": "amorphous In₂Si₂O₇ on monolayer WSe₂", "family": "amorphous insulators on monolayer channels", "design": {"channel": "WSe2", "host": "Si", "guest": "In", "share": 0.5, "nitrogen": 0}, "what": "one periodic stack of amorphous In₂Si₂O₇ and monolayer WSe₂, with two interfaces", "formula": "In26W12H8O95Se24Si26", "method": "A stack is periodic, with one perfect trigonal prismatic sheet of 12 formula units between the two faces of a film of the insulator. The film was melted and quenched alone by the learned potential PET-MAD, with every mass set to 25 u, and four hydrogens on each face, which extra anions balance (two H₂O in an oxide). Restraints kept it within 21 Å, the anions apart, and each hydrogen on an anion near its face. That potential, with D3's dispersion, laid the sheet on the film and set the stack's height. Then r²SCAN+rVV10 relaxed its atoms for up to about eight steps at Γ, and r²SCAN at one other k-point lined up the sheet and the film's middle by the potentials at their atoms. The insulator's edges are medians over 6 cells of the glass alone, which PET-MAD quenched and r²SCAN relaxed. They are from PBE0 with 1/ε∞ of exact exchange, in one snapshot of PET-MAD's zero-point and 300 K vibrations. The sheet is cut from the 2H crystal, as r²SCAN+rVV10 relaxes that. Its edges are the free sheet's in HSE06, each moved as spin–orbit coupling moves r²SCAN's. The code is our DFT code, but for the crystal, the spin–orbit shifts and the glass's ε∞, which are VASP's.", "check_against_measurements": {"summary": "This method failed its check, against 20 barriers for holes by photoemission on MoS₂ and WS₂ of one or more layers. A change of insulator was 1.31 eV off (root mean square), where 0.5 was allowed and predicting no change gives 1.28. The values were 1.0 eV off, and the worst, one each of TiO₂ and ZnO, 2.5 eV. Three changes of channel on silica were 0.95 eV off, against 0.57. Six conduction edges by internal photoemission were from 0.4 eV too low to 1.4 eV too high. These figures are from before hydrogen was tethered to the anions in the melt. The channel's gap, which the barrier for electrons subtracts, is unchecked, as are the density, the permittivity and the bonds.", "properties": {}}, "caveats": ["The barriers rest on the dipoles of the film's faces, which the potential and the assumed amount of hydrogen set, and the standard errors leave that out. The potential feels no long-range field, and nothing keeps a film unpolarised. So a stack's barriers are for the film's middle, between faces whose own can differ by 2 eV. An insulator that is grown on a sheet may meet it quite differently, and its screening of the sheet's gap isn't included.", "A stack has a gap if r²SCAN gives it over 0.3 eV at its one k-point. The others are averaged in, and the mean is unsound if they are the majority.", "By our own rule, a cell is partly crystallised if its cations' strongest Bragg peak is over half a perfect crystal's. Glassy ones have 0.15 to 0.4 of it, and some lie between.", "The hybrid's gaps of these glasses can miss those of real films by about 2 eV either way. Silica's is 9.9 eV against a measured 8.9 (Afanas'ev and Stesmans, 2000).", "The quick quench leaves defects in some films, such as molecules of water, or silicon with under four anions."], "against_photoemission": "This very pair wasn't compared. In the check's SiO₂ on multilayer WSe₂, the insulator's conduction edge over the channel's valence edge is 0.41 eV below one group's measured value. This design may miss by another amount.", "this_stack": {"electron_barrier_ev": -0.633, "hole_barrier_ev": 4.068, "r2scan_gap_at_one_k_point_ev": 1.184}, "mean_of_all_stacks": {"electron_barrier_ev": -0.42, "hole_barrier_ev": 3.853, "percent_with_a_gap": 93.75}, "partly_crystallised": false, "strongest_bragg_peak_of_the_cations": 0.169, "closest_pair_across_without_hydrogen": {"atoms": "Se–O", "angstrom": 2.98}, "hydrogens_on_no_anion": 0, "oxygens_with_two_or_more_hydrogens": 0, "silicons_with_under_four_anions": 0, "quench_ps": 15.0, "structure_from_learned_potential": {"lattice_angstrom": [[11.424, 0.0, 0.0], [-5.712, 9.894, 0.0], [0.0, 0.0, 27.498]], "sites_fractional": [["W", 0.1493, 0.6723, 0.0689], ["Se", 0.8168, 0.3404, 0.0075], ["Se", 0.8163, 0.3383, 0.1282], ["W", 0.316, 0.0057, 0.0677], ["Se", 0.9822, 0.672, 0.0093], ["Se", 0.9815, 0.672, 0.129], ["W", 0.1494, 0.173, 0.0672], ["Se", 0.8159, 0.8393, 0.0073], ["Se", 0.8154, 0.8401, 0.1283], ["W", 0.3163, 0.5068, 0.0675], ["Se", 0.9829, 0.173, 0.0069], ["Se", 0.9839, 0.173, 0.1279], ["W", 0.4833, 0.8395, 0.0681], ["Se", 0.1494, 0.5075, 0.0073], ["Se", 0.1503, 0.5057, 0.1284], ["W", 0.4829, 0.34, 0.0673], ["Se", 0.149, 0.0046, 0.0072], ["Se", 0.1485, 0.0062, 0.1273], ["W", 0.6493, 0.6727, 0.0679], ["Se", 0.3164, 0.3397, 0.0067], ["Se", 0.3156, 0.3396, 0.1274], ["W", 0.8162, 0.0064, 0.0676], ["Se", 0.4834, 0.6736, 0.0072], ["Se", 0.4828, 0.6726, 0.1284], ["W", 0.6499, 0.1725, 0.0675], ["Se", 0.3146, 0.8377, 0.0083], ["Se", 0.3172, 0.8406, 0.1289], ["W", 0.8149, 0.5055, 0.0685], ["Se", 0.4825, 0.1718, 0.0071], ["Se", 0.4834, 0.1736, 0.1272], ["W", 0.9812, 0.8386, 0.0681], ["Se", 0.6504, 0.5067, 0.007], ["Se", 0.6479, 0.5056, 0.1286], ["W", 0.9838, 0.3398, 0.0678], ["Se", 0.6488, 0.0053, 0.0072], ["Se", 0.6505, 0.0069, 0.1282], ["O", 0.9491, 0.8928, 0.3901], ["Si", 0.4936, 0.1444, 0.4398], ["O", 0.0363, 0.0871, 0.8564], ["O", 0.4288, 0.9756, 0.6623], ["Si", 0.6294, 0.2767, 0.5729], ["In", 0.7782, 0.1883, 0.4947], ["O", 0.3802, 0.0952, 0.4811], ["O", 0.9359, 0.9041, 0.6019], ["O", 0.5629, 0.815, 0.7399], ["Si", 0.5323, 0.9642, 0.2704], ["In", 0.2255, 0.4637, 0.2909], ["O", 0.2305, 0.3098, 0.4927], ["In", 0.6026, 0.9794, 0.6918], ["O", 0.7985, 0.7377, 0.7906], ["O", 0.643, 0.5133, 0.6838], ["Si", 0.8035, 0.8797, 0.3866], ["O", 0.4458, 0.967, 0.9124], ["In", 0.6612, 0.2509, 0.2889], ["O", 0.6125, 0.104, 0.4439], ["O", 0.0171, 0.5574, 0.4077], ["In", 0.7077, 0.6096, 0.8496], ["Si", 0.1439, 0.7239, 0.5054], ["O", 0.6124, 0.8963, 0.6301], ["O", 0.508, 0.5137, 0.8587], ["In", 0.2927, 0.7466, 0.3441], ["O", 0.2922, 0.6684, 0.7387], ["O", 0.1378, 0.5812, 0.312], ["O", 0.3805, 0.4186, 0.652], ["Si", 0.9015, 0.4959, 0.7871], ["O", 0.0154, 0.6514, 0.9085], ["Si", 0.2677, 0.0126, 0.3713], ["In", 0.2228, 0.1367, 0.4729], ["O", 0.1722, 0.4517, 0.6814], ["Si", 0.9657, 0.2734, 0.2637], ["O", 0.3205, 0.3413, 0.3091], ["O", 0.4843, 0.2353, 0.6669], ["O", 0.2257, 0.2709, 0.7205], ["Si", 0.0451, 0.4734, 0.45], ["O", 0.425, 0.4954, 0.4369], ["Si", 0.4853, 0.4083, 0.3034], ["In", 0.6255, 0.9907, 0.3856], ["O", 0.1613, 0.8641, 0.8488], ["O", 0.7722, 0.818, 0.6794], ["O", 0.1899, 0.8494, 0.3781], ["O", 0.7627, 0.9563, 0.4316], ["O", 0.257, 0.0477, 0.3149], ["O", 0.4164, 0.6622, 0.8163], ["O", 0.6905, 0.725, 0.3821], ["Si", 0.6246, 0.2734, 0.8062], ["O", 0.044, 0.7688, 0.4777], ["In", 0.9358, 0.8115, 0.5357], ["In", 0.1218, 0.0891, 0.5964], ["In", 0.6986, 0.3515, 0.6873], ["Si", 0.9109, 0.8468, 0.6567], ["O", 0.5961, 0.8771, 0.2523], ["Si", 0.4105, 0.513, 0.8153], ["O", 0.086, 0.8052, 0.7367], ["O", 0.4544, 0.8063, 0.3906], ["O", 0.3706, 0.8775, 0.2834], ["Si", 0.1294, 0.9635, 0.7297], ["O", 0.8638, 0.7499, 0.8886], ["In", 0.1098, 0.2117, 0.7886], ["Si", 0.2944, 0.4579, 0.4696], ["O", 0.0649, 0.5586, 0.5009], ["O", 0.8893, 0.5484, 0.7319], ["Si", 0.4922, 0.7571, 0.6106], ["O", 0.043, 0.2673, 0.3155], ["O", 0.7327, 0.3656, 0.3575], ["In", 0.6653, 0.6886, 0.7324], ["Si", 0.4233, 0.7638, 0.7721], ["O", 0.4904, 0.5217, 0.7634], ["Si", 0.6565, 0.4223, 0.3927], ["O", 0.7606, 0.5449, 0.429], ["O", 0.392, 0.6227, 0.3206], ["In", 0.5943, 0.5269, 0.6103], ["O", 0.4263, 0.0769, 0.387], ["O", 0.7838, 0.617, 0.5597], ["O", 0.2078, 0.1031, 0.3969], ["In", 0.9705, 0.7249, 0.4062], ["O", 0.5556, 0.4476, 0.3578], ["O", 0.0961, 0.3793, 0.2323], ["O", 0.5374, 0.116, 0.5697], ["Si", 0.7174, 0.8926, 0.4883], ["O", 0.5412, 0.548, 0.2717], ["O", 0.9256, 0.3731, 0.773], ["In", 0.4445, 0.3584, 0.7159], ["O", 0.9309, 0.714, 0.6594], ["In", 0.7976, 0.9484, 0.2685], ["Si", 0.3713, 0.0781, 0.6675], ["O", 0.6998, 0.1832, 0.804], ["Si", 0.8217, 0.2106, 0.7654], ["O", 0.8623, 0.1346, 0.2384], ["In", 0.9777, 0.8872, 0.8349], ["O", 0.0002, 0.9962, 0.2842], ["O", 0.0985, 0.0182, 0.7788], ["O", 0.5876, 0.3084, 0.7531], ["O", 0.7574, 0.4368, 0.8198], ["Si", 0.1134, 0.7055, 0.862], ["O", 0.2915, 0.158, 0.2128], ["O", 0.871, 0.3428, 0.2804], ["O", 0.7352, 0.3362, 0.6176], ["O", 0.7811, 0.9687, 0.3446], ["O", 0.5543, 0.3677, 0.5618], ["O", 0.113, 0.6409, 0.6748], ["O", 0.289, 0.0533, 0.7185], ["O", 0.5256, 0.3109, 0.2753], ["In", 0.3206, 0.0177, 0.2468], ["O", 0.1255, 0.8405, 0.2337], ["O", 0.2706, 0.042, 0.6203], ["O", 0.9174, 0.6554, 0.3335], ["O", 0.9073, 0.1378, 0.7726], ["O", 0.0257, 0.6142, 0.815], ["O", 0.5515, 0.8056, 0.4833], ["O", 0.425, 0.8002, 0.5635], ["O", 0.421, 0.8954, 0.7899], ["O", 0.2605, 0.388, 0.8178], ["O", 0.042, 0.9714, 0.6846], ["O", 0.1862, 0.4776, 0.4356], ["O", 0.7966, 0.7656, 0.2497], ["In", 0.4895, 0.6391, 0.3857], ["O", 0.783, 0.8, 0.4934], ["Si", 0.0092, 0.6777, 0.6999], ["O", 0.3617, 0.688, 0.6471], ["O", 0.4939, 0.1989, 0.8394], ["O", 0.5651, 0.3095, 0.4345], ["In", 0.357, 0.9463, 0.5768], ["O", 0.2431, 0.6906, 0.8748], ["In", 0.976, 0.8075, 0.2862], ["In", 0.1428, 0.1529, 0.3239], ["Si", 0.4043, 0.7355, 0.5082], ["O", 0.5397, 0.6599, 0.5885], ["In", 0.3853, 0.9892, 0.8463], ["In", 0.7048, 0.4909, 0.5023], ["O", 0.7671, 0.0222, 0.5229], ["O", 0.0983, 0.0187, 0.5267], ["O", 0.3371, 0.5745, 0.5118], ["In", 0.9445, 0.4883, 0.337], ["O", 0.6132, 0.063, 0.3182], ["O", 0.7265, 0.3218, 0.523], ["O", 0.5352, 0.0847, 0.2359], ["O", 0.2984, 0.7769, 0.484], ["Si", 0.222, 0.3448, 0.668], ["O", 0.7422, 0.1801, 0.7121], ["O", 0.1186, 0.2412, 0.6287], ["O", 0.9271, 0.32, 0.4521], ["Si", 0.2381, 0.6132, 0.6846], ["O", 0.1648, 0.7947, 0.5581], ["H", 0.0922, 0.8543, 0.2032], ["H", 0.7116, 0.6823, 0.2563], ["H", 0.5042, 0.6049, 0.2837], ["H", 0.3732, 0.2416, 0.2201], ["H", 0.9875, 0.1041, 0.8813], ["H", 0.2931, 0.665, 0.8526], ["H", 0.407, 0.8708, 0.916], ["H", 0.9501, 0.6863, 0.9072]]}, "structure_after_r2scan": {"lattice_angstrom": [[11.424, 0.0, 0.0], [-5.712, 9.894, 0.0], [0.0, 0.0, 27.498]], "sites_fractional": [["W", 0.1213, 0.7203, 0.0746], ["Se", 0.7879, 0.3879, 0.0127], ["Se", 0.7881, 0.3862, 0.1346], ["W", 0.2872, 0.0546, 0.0739], ["Se", 0.9542, 0.7201, 0.014], ["Se", 0.9528, 0.7204, 0.1343], ["W", 0.1219, 0.2211, 0.0729], ["Se", 0.7871, 0.8864, 0.0126], ["Se", 0.7877, 0.8887, 0.1345], ["W", 0.2874, 0.5539, 0.074], ["Se", 0.9551, 0.2218, 0.0121], ["Se", 0.9556, 0.2216, 0.1327], ["W", 0.456, 0.8887, 0.0744], ["Se", 0.1226, 0.5561, 0.013], ["Se", 0.1209, 0.5532, 0.135], ["W", 0.4548, 0.3878, 0.0734], ["Se", 0.1208, 0.0531, 0.0124], ["Se", 0.1188, 0.0541, 0.1338], ["W", 0.6211, 0.7204, 0.074], ["Se", 0.2888, 0.3888, 0.0126], ["Se", 0.2876, 0.3864, 0.1345], ["W", 0.7881, 0.0543, 0.073], ["Se", 0.4544, 0.7214, 0.0135], ["Se", 0.4543, 0.7201, 0.1349], ["W", 0.6219, 0.22, 0.0734], ["Se", 0.2873, 0.8868, 0.0139], ["Se", 0.2888, 0.8896, 0.1353], ["W", 0.7864, 0.5528, 0.0741], ["Se", 0.4543, 0.22, 0.0128], ["Se", 0.456, 0.2216, 0.1338], ["W", 0.9537, 0.8876, 0.0736], ["Se", 0.6216, 0.5544, 0.0129], ["Se", 0.6201, 0.5533, 0.1348], ["W", 0.9557, 0.3889, 0.0733], ["Se", 0.6209, 0.0533, 0.0126], ["Se", 0.6246, 0.0553, 0.1343], ["O", 0.9371, 0.8546, 0.3744], ["Si", 0.4872, 0.1125, 0.4383], ["O", 0.0605, 0.0921, 0.854], ["O", 0.4628, 0.9829, 0.6746], ["Si", 0.6402, 0.2761, 0.5709], ["In", 0.7707, 0.1699, 0.4956], ["O", 0.3868, 0.0678, 0.4853], ["O", 0.9481, 0.9011, 0.6002], ["O", 0.5858, 0.815, 0.7391], ["Si", 0.5182, 0.9401, 0.2688], ["In", 0.2159, 0.444, 0.2882], ["O", 0.242, 0.2993, 0.4983], ["In", 0.636, 0.9818, 0.6914], ["O", 0.8199, 0.7373, 0.7896], ["O", 0.6618, 0.5133, 0.6815], ["Si", 0.794, 0.8503, 0.3788], ["O", 0.4591, 0.9746, 0.9144], ["In", 0.6491, 0.2271, 0.2848], ["O", 0.6126, 0.0822, 0.4415], ["O", 0.0039, 0.5217, 0.4093], ["In", 0.7301, 0.6144, 0.85], ["Si", 0.1459, 0.7041, 0.5025], ["O", 0.6347, 0.9078, 0.6259], ["O", 0.5305, 0.5136, 0.8559], ["In", 0.282, 0.7196, 0.3452], ["O", 0.3156, 0.6706, 0.7358], ["O", 0.1255, 0.5486, 0.3165], ["O", 0.4029, 0.4233, 0.6497], ["Si", 0.9205, 0.5002, 0.7872], ["O", 0.0458, 0.6661, 0.9131], ["Si", 0.2492, 0.9792, 0.3737], ["In", 0.235, 0.1297, 0.4748], ["O", 0.1957, 0.4594, 0.6759], ["Si", 0.9567, 0.2527, 0.259], ["O", 0.3197, 0.3291, 0.305], ["O", 0.5024, 0.2363, 0.6617], ["O", 0.2463, 0.2787, 0.7181], ["Si", 0.0448, 0.4479, 0.4516], ["O", 0.4291, 0.478, 0.4396], ["Si", 0.484, 0.3956, 0.3008], ["In", 0.6205, 0.965, 0.3816], ["O", 0.1805, 0.868, 0.8475], ["O", 0.7889, 0.8207, 0.6792], ["O", 0.173, 0.8138, 0.3769], ["O", 0.7675, 0.9352, 0.425], ["O", 0.2427, 0.0187, 0.3173], ["O", 0.4361, 0.6607, 0.8139], ["O", 0.6808, 0.6958, 0.3834], ["Si", 0.6434, 0.273, 0.8031], ["O", 0.0418, 0.7452, 0.475], ["In", 0.9528, 0.8055, 0.5354], ["In", 0.1437, 0.0797, 0.6011], ["In", 0.7157, 0.3478, 0.6836], ["Si", 0.9249, 0.8455, 0.6553], ["O", 0.5844, 0.8593, 0.2468], ["Si", 0.4319, 0.5131, 0.8132], ["O", 0.1096, 0.8119, 0.7341], ["O", 0.448, 0.7828, 0.3907], ["O", 0.3589, 0.8459, 0.2841], ["Si", 0.1502, 0.9691, 0.7268], ["O", 0.8864, 0.7559, 0.8875], ["In", 0.1307, 0.2148, 0.7871], ["Si", 0.3002, 0.4445, 0.4727], ["O", 0.0687, 0.5399, 0.5009], ["O", 0.9122, 0.555, 0.732], ["Si", 0.5115, 0.7705, 0.6064], ["O", 0.04, 0.2383, 0.307], ["O", 0.7153, 0.3305, 0.3571], ["In", 0.6856, 0.6859, 0.732], ["Si", 0.4447, 0.7649, 0.7706], ["O", 0.5081, 0.519, 0.7607], ["Si", 0.6407, 0.3903, 0.3915], ["O", 0.7463, 0.5124, 0.4281], ["O", 0.3825, 0.6005, 0.3204], ["In", 0.6027, 0.529, 0.6096], ["O", 0.4086, 0.0331, 0.389], ["O", 0.7937, 0.6148, 0.5593], ["O", 0.1944, 0.0578, 0.4067], ["In", 0.9595, 0.6934, 0.4049], ["O", 0.5459, 0.4243, 0.3565], ["O", 0.0867, 0.3673, 0.2288], ["O", 0.5509, 0.1138, 0.5698], ["Si", 0.7267, 0.8755, 0.4824], ["O", 0.5384, 0.5383, 0.2717], ["O", 0.9499, 0.3805, 0.773], ["In", 0.4629, 0.355, 0.7136], ["O", 0.9477, 0.7152, 0.6589], ["In", 0.7864, 0.9234, 0.258], ["Si", 0.3984, 0.0752, 0.6661], ["O", 0.7219, 0.186, 0.8004], ["Si", 0.8472, 0.2189, 0.7629], ["O", 0.8521, 0.1154, 0.233], ["In", 0.001, 0.8915, 0.8339], ["O", 0.9866, 0.9661, 0.272], ["O", 0.1147, 0.0207, 0.7755], ["O", 0.6062, 0.3057, 0.7494], ["O", 0.7728, 0.4362, 0.8172], ["Si", 0.1326, 0.7112, 0.8636], ["O", 0.2655, 0.1314, 0.2285], ["O", 0.8596, 0.3157, 0.2797], ["O", 0.7527, 0.3388, 0.6133], ["O", 0.7603, 0.928, 0.3363], ["O", 0.5638, 0.3669, 0.5606], ["O", 0.1323, 0.6446, 0.6732], ["O", 0.3072, 0.0651, 0.7142], ["O", 0.5274, 0.3039, 0.2706], ["In", 0.2887, 0.9656, 0.2455], ["O", 0.0993, 0.788, 0.2442], ["O", 0.2948, 0.027, 0.6186], ["O", 0.8955, 0.6141, 0.3348], ["O", 0.9309, 0.1439, 0.7692], ["O", 0.0379, 0.6166, 0.8182], ["O", 0.5595, 0.7842, 0.4794], ["O", 0.4425, 0.809, 0.5582], ["O", 0.4417, 0.8938, 0.7906], ["O", 0.2819, 0.3882, 0.8163], ["O", 0.0609, 0.9734, 0.6809], ["O", 0.1898, 0.4586, 0.4378], ["O", 0.7802, 0.7346, 0.2483], ["In", 0.4797, 0.6132, 0.3852], ["O", 0.8037, 0.7924, 0.4886], ["Si", 0.0294, 0.6812, 0.699], ["O", 0.3819, 0.6999, 0.6434], ["O", 0.5128, 0.1973, 0.836], ["O", 0.5416, 0.2737, 0.4309], ["In", 0.3588, 0.9592, 0.5561], ["O", 0.2633, 0.696, 0.8737], ["In", 0.9475, 0.7779, 0.2925], ["In", 0.153, 0.1355, 0.293], ["Si", 0.4143, 0.7265, 0.5062], ["O", 0.5569, 0.6686, 0.5858], ["In", 0.4046, 0.9882, 0.8466], ["In", 0.7091, 0.4899, 0.502], ["O", 0.7715, 0.0035, 0.5172], ["O", 0.1325, 0.0065, 0.5316], ["O", 0.344, 0.5654, 0.5133], ["In", 0.9297, 0.4535, 0.3381], ["O", 0.6031, 0.0405, 0.3159], ["O", 0.729, 0.316, 0.5189], ["O", 0.5082, 0.0583, 0.2367], ["O", 0.3021, 0.7602, 0.481], ["Si", 0.2438, 0.3501, 0.6651], ["O", 0.7722, 0.1903, 0.7088], ["O", 0.1438, 0.2416, 0.6261], ["O", 0.9352, 0.2923, 0.4568], ["Si", 0.2605, 0.6207, 0.6814], ["O", 0.1692, 0.7821, 0.5539], ["H", 0.0589, 0.7617, 0.2121], ["H", 0.6919, 0.6541, 0.2545], ["H", 0.4964, 0.5907, 0.2836], ["H", 0.3577, 0.2074, 0.2303], ["H", 0.0297, 0.1155, 0.883], ["H", 0.3099, 0.6665, 0.8517], ["H", 0.4187, 0.8793, 0.9215], ["H", 0.9783, 0.6967, 0.9124]]}, "definitions": "The barrier for holes is the channel's valence edge less the insulator's, and that for electrons is the insulator's conduction edge less the channel's. By our own rule, the glass's valence edge passes over one filled level for every 20 anions, which in oxides usually puts it 0.2 to 0.7 eV under the highest, and with nitrogen can put it further. Its conduction edge passes over up to as many empty levels that are spread over fewer than ten atoms.", "run_times": ["r²SCAN and HSE06 on the channel in our DFT code, 2 runs (3 to 12 atoms): 24 to 45 s each on 16 vCPUs (AMD EPYC, Intel Xeon).", "melt, quench and vibrations of the glass with PET-MAD, 6 runs (121 atoms): 1,505 to 3,036 s each on 4 vCPUs (AMD EPYC, Intel Xeon).", "r²SCAN relaxation of the glass in our DFT code, 6 runs (121 atoms): 483 to 802 s each on 16 vCPUs (AMD EPYC, Intel Xeon).", "levels of the glass in our DFT code, once with HSE06 and twice with dielectric-dependent PBE0, 6 runs (121 atoms): 249 to 633 s each on 16 vCPUs (AMD EPYC, Intel Xeon).", "melt and quench of the film with PET-MAD, 16 runs (155 atoms): 1,065 to 4,003 s each on 4 vCPUs (AMD EPYC, Intel Xeon).", "relaxation of the sheet on the film with PET-MAD and D3, 16 runs (191 atoms): 547 to 1,160 s each on 4 vCPUs (AMD EPYC).", "r²SCAN+rVV10 relaxation of the stack in our DFT code, 16 runs (191 atoms): 89 to 227 s each on 16 vCPUs (AMD EPYC)."]}